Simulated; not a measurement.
{"formula": "SrLaNiRuO6", "space_group": "Pc", "property": "lattice thermal conductivity", "of": {"temperature_K": 600}, "method": {"name": "the phonons' Boltzmann equation with three-phonon, four-phonon and isotope scattering but none by spins, and wave-like tunnelling between branches, on forces from r²SCAN+U", "program": "The DFT code, phono3py 4.13 and FourPhonon 1.3, with our own scripts for the force constants", "known_error": "In our test of r²SCAN near 300 K on 7 crystals with such strongly damped phonons, it was typically a factor of 1.4 from the measured value, and mostly too low. None of those was a metal or a magnet, or held hydrogen."}, "notes": ["The crystal is taken as perfectly ordered, and any mixing of its elements on one kind of site, as in a solid solution, would usually lower the conductivity, and greatly if their masses differ widely.", "The conductivity is a mean over directions, for the perfect lattice as it is at 0 K, whether or not that survives to this temperature.", "The force constants were fitted to the forces in 70 randomly displaced supercells, with Born charges found by perturbation theory with PBEsol+U, on the crystal as relaxed in that, with a U of 6.2 eV on Ni and 3.5 eV on Ru.", "The forces are those of the antiferromagnetic state that was calculated, at 0 K. Heat that the spins carry is left out, and so is their scattering of phonons. That scattering would lower the lattice's part, above all where the spins are disordered. In our test at 300 K, MnF₂, MnO and MnTe, and NiO and Fe₂O₃ with a U, came out at 0.7 to 1.4 times their measured conductivities, but Cr₂O₃ at 3.4 times.", "The strongest bonds set the cubic forces' share, which says little of a loosely held atom.", "The carriers' medians are weighted by the heat that each mode carries, and that of the free path needn't be the product of the other two. These medians follow whichever modes still carry the heat, so more scattering can raise them.", "Branches are counted from the lowest at each wavevector.", "The phonons' mesh has 405 wavevectors, and a listed mode's share of the heat is that of all its equivalent wavevectors together. The modes nearest Γ also stand for the longer waves that the mesh misses, so their shares, and those of the lowest frequencies, depend on the mesh.", "Tunnelling between branches is in the conductivity, and is left out of the shares of the heat and of the medians.", "The heat capacity and the diffusivity too are the vibrations' alone.", "Wavevectors q are in the reciprocal axes of the conventional cell.", "The remaining notes are on the crystal's structure and ground state.", "r²SCAN+U can choose the wrong magnetic order, or give one to a crystal that really has none."], "caution": "Some of these results are doubtful; see the notes after them.", "values": {"conductivity_W_per_m_K": 2.2, "conductivity_by_axis_W_per_m_K": {"a": 2.2, "b": 2.0, "c": 2.2}, "isotopically_pure_conductivity_W_per_m_K": 2.2, "conductivity_in_100_nm_grains_W_per_m_K": 1.8, "conductivity_by_axis_within_one_100_nm_grain_W_per_m_K": {"a": 1.8, "b": 1.7, "c": 1.8}, "frequency_below_which_heat_is_carried_in_100_nm_grains_cm-1": {"50%": 61, "90%": 221}, "percent_of_heat_by_the_lowest_three_branches_in_100_nm_grains": 73, "lattice_thermal_diffusivity_mm2_per_s": 0.68, "isochoric_heat_capacity_MJ_per_m3_K": 3.2, "heat_carriers": {"median_free_path_nm": 26, "median_speed_km_per_s": 3.0, "median_lifetime_ps": 6.2, "percent_of_heat_capacity_that_carries_half_the_heat": 0.26}, "frequency_below_which_heat_is_carried_cm-1": {"50%": 51, "90%": 183}, "percent_of_heat_by_frequency_cm-1": {"0 to 50": 43, "50 to 100": 40, "100 to 150": 3, "150 to 200": 6, "200 to 250": 3, "250 to 300": 1, "over 300": 5}, "percent_of_heat_by_branch": {"1": 26, "2": 27, "3": 27, "4": 1, "5": 3, "6": 1, "7 to 60": 16}, "modes_that_carry_the_most_heat": [{"branch": 3, "at": "q = (1/9, 0, −1/45)", "equivalent_wavevectors": 2, "frequency_cm-1": 49, "speed_km_per_s": 6.1, "lifetime_ps": 15, "percent_of_heat": 5.3}, {"branch": 3, "at": "q = (1/9, 0, −2/9)", "equivalent_wavevectors": 2, "frequency_cm-1": 51, "speed_km_per_s": 6.0, "lifetime_ps": 12, "percent_of_heat": 4.3}, {"branch": 3, "at": "q = (1/9, 1/9, −1/45)", "equivalent_wavevectors": 4, "frequency_cm-1": 62, "speed_km_per_s": 5.6, "lifetime_ps": 6.6, "percent_of_heat": 3.3}, {"branch": 3, "at": "q = (0, 1/9, 0)", "equivalent_wavevectors": 2, "frequency_cm-1": 38, "speed_km_per_s": 5.4, "lifetime_ps": 12, "percent_of_heat": 3.1}, {"branch": 3, "at": "q = (0, 0, 1/5)", "equivalent_wavevectors": 2, "frequency_cm-1": 53, "speed_km_per_s": 5.9, "lifetime_ps": 8.6, "percent_of_heat": 3.1}, {"branch": 2, "at": "q = (0, 1/9, 0)", "equivalent_wavevectors": 2, "frequency_cm-1": 23, "speed_km_per_s": 3.4, "lifetime_ps": 30, "percent_of_heat": 3.0}, {"branch": 3, "at": "q = (1/9, 1/9, −2/9)", "equivalent_wavevectors": 4, "frequency_cm-1": 64, "speed_km_per_s": 5.5, "lifetime_ps": 5.9, "percent_of_heat": 2.9}, {"branch": 3, "at": "q = (0, 1/9, 1/5)", "equivalent_wavevectors": 4, "frequency_cm-1": 65, "speed_km_per_s": 5.2, "lifetime_ps": 6.2, "percent_of_heat": 2.8}], "heat_capacity_weighted_anharmonic_linewidth_percent_of_frequency": 5.4, "cubic_forces_at_classical_thermal_displacements_percent_of_harmonic": 22, "four_phonon_percent_of_heat_carrying_phonons_scattering": 11, "tunnelling_percent_of_conductivity": 26}, "structure": {"cell": {"a": 5.558, "b": 5.57, "c": 9.639, "beta": 125.3}, "sites": [["Sr", "2a", 0, 0.2232, 0], ["La", "2a", 0.488, 0.2863, 0.4989], ["Ni", "2a", 0.2438, 0.2465, 0.7498], ["Ru", "2a", 0.7447, 0.2473, 0.2499], ["O", "2a", 0.0657, 0.044, 0.2889], ["O", "2a", 0.4433, 0.4654, 0.2195], ["O", "2a", 0.5051, 0.0336, 0.7123], ["O", "2a", 0.56, 0.2624, 0.0064], ["O", "2a", 0.9174, 0.2407, 0.494], ["O", "2a", 0.9932, 0.478, 0.7823]], "relaxed_in": "r²SCAN+U (U = 2.4 eV on Ni)", "starting_structure": "a calculated one from the Materials Project"}, "ground_state": {"method": "r²SCAN+U", "program": "dft", "energy_above_hull_meV_per_atom": 0, "magnetic_order": "antiferromagnetic"}, "notes_on_the_results": {"notes": ["The conductivity would be 10% higher without four-phonon scattering, and unchanged in the relaxation-time approximation.", "Our own correction for the longest sound waves, which phono3py's mesh samples poorly, gives 15% of the conductivity.", "The grains' walls are taken to scatter every phonon. The conductivity in grains includes 0.57 W/(m K) of tunnelling, which was calculated again with the walls' scattering added to the modes' widths. The values by axis within one grain include tunnelling.", "Tunnelling isn't calculated again for the mean values without four-phonon scattering and with one isotope of each element, but is held at 0.56 W/(m K).", "By the fitted force constants, the lowest optical mode at Γ is 88 cm⁻¹, moving the atoms mostly along b, with 71% of its kinetic energy on La, 17% on Sr and 10% on O; and the lowest mode of the waves that double the cell, at q = (0, 0, 1/2), is 65 cm⁻¹, moving the atoms mostly along b, with 43% of its kinetic energy on La, 21% on Sr, 15% on O and 14% on Ru. A mode can be low because its atoms are heavy, so these shares needn't show which atom is held most loosely.", "At 600 K its phonons are strongly damped. Heat then also shifts their frequencies, which is left out, and can change the value by a third or more.", "A separate calculation of its harmonic spectrum, by frozen waves, found no imaginary mode at its own wavevectors.", "The remaining notes are on the crystal's structure and ground state.", "The crystal has moments on Ru, which has no U, and in our tests on such compounds the gap in r²SCAN+U was typically a third of HSE06's.", "The ground state leaves out spin–orbit coupling, which is strong on Ru, and can change or remove the moments, and with them the order and any gap."]}, "run_times": {"this_property": ["Drawing of randomly displaced supercells: 6 s on 4 vCPUs (AMD EPYC).", "r²SCAN+U single point, 74 runs (spin-polarised): from 60 s (120 atoms, 6 k-points) to 18 min (200 atoms, 12 k-points) on 16 vCPUs, summing to 5.1 h.", "PBEsol+U single point (40 atoms, 16 k-points, spin-polarised): 44 s on 4 vCPUs (Intel Xeon).", "PBEsol+U single point (40 atoms, 90 k-points, spin-polarised): 66 s on 16 vCPUs (Intel Xeon).", "PBEsol+U relaxation (40 atoms, 16 k-points, spin-polarised, 6 steps): 35 s on 16 vCPUs (Intel Xeon).", "PBEsol+U single point with band energies, 3 runs (40 atoms, 90 k-points, spin-polarised): from 68 s (bands at 75 k-points) to 96 s (bands at 33 k-points) on 16 vCPUs, summing to 4.3 min.", "PBEsol+U DFPT permittivity and Born charges with their ground state (40 atoms, 48 k-points, further k-points of its own for the field's response, spin-polarised): 4.3 min on 16 vCPUs (Intel Xeon).", "phono3py and FourPhonon, phonon Boltzmann transport with three-phonon scattering and randomly sampled four-phonon processes, after a fit of force constants to given forces (20 atoms, 405 three-phonon q-points): 14 min on 16 vCPUs (AMD EPYC).", "Together these used 88 vCPU-hours."]}}